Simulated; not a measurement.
{"formula": "Sc2TiNi3", "space_group": "Immm", "property": "optical response and colour of a metal", "method": {"name": "r²SCAN", "program": "dft", "known_error": "In our tests on 21 metals, its reflectance near 633 nm missed the measured one by 4 percentage points in the median, but by 19 to 28 in copper, TiN and AuAl₂, and in an earlier test by 38 in VN."}, "notes": ["The spectrum is that of independent particles, without local fields or spin–orbit coupling. The free electrons' damping isn't calculated, but taken as 0.1 eV. The transitions between bands are smeared by 0.1 eV, and their lifetimes, which would smooth peaks and dips, are left out.", "A reflectance is a flat surface's at normal incidence, and the colour is that of its mirror reflection in daylight. They and ε are means over polarisations. The film is free-standing and has that mean ε, and the sunlight is AM1.5G. The sphere is far smaller than the wavelength, and a value for a range is a mean over photon energy. The dip is the lowest clear local minimum from 390 to 750 nm, and its place is only rough.", "The lowest plasmon is taken as the first energy at which ε₁ rises through zero with an ε₂ under 2, or under 5 if that zero is sharp. The strongest peak of energy loss can lie far higher. Over 8 eV ε₁ often grazes zero, so the plasmon can be many eV wide, and another zero could have counted. Its energy hasn't been tested against measurement."], "caution": "The crystal's structure or ground state is in some doubt; see the notes after the results.", "values": {"unscreened_plasma_energy_of_free_electrons_eV": 3.68, "least_unscreened_plasma_energy_over_polarisations_eV": 1.98, "polarisation_of_plasmon_and_onset": "along a", "lowest_plasmon_eV": 13.76, "interband_onset_eV": null, "reflectance_percent": {"450 nm": 46, "550 nm": 47, "633 nm": 52, "650 nm": 52}, "permittivity_at_633_nm": {"ε1": 0.07, "ε2": 18}, "dip_in_reflectance": {"wavelength_nm": 520, "reflectance_percent": 46}, "interband_ε2": {"0.5 eV": 52, "0.75 eV": 37, "1 eV": 34, "1.25 eV": 34, "1.5 eV": 26, "2 eV": 18, "3 eV": 18, "5 eV": 7.5}, "colour_CIELAB": {"L*": 75, "a*": 4, "b*": 1, "C*": 4}, "sunlight_absorbed_by_an_opaque_piece_percent": 43, "daylight_through_a_10_nm_film_percent": 28, "width_of_hyperbolic_range_eV": 0.0, "absorption_of_a_small_sphere_in_water_um2_per_um3": {"400 to 700 nm": 14, "700 to 1350 nm": 5.1}, "mean_interband_ε2_from_800_to_2500_nm": 35}, "structure": {"cell": {"a": 3.17, "b": 4.109, "c": 14.016}, "sites": [["Sc", "4i", 0, 0, 0.3277], ["Ti", "2b", 0, 0.5, 0.5], ["Ni", "2d", 0.5, 0, 0.5], ["Ni", "4i", 0, 0, 0.1302]], "relaxed_in": "r²SCAN", "starting_structure": "a calculated one from the Alexandria database"}, "ground_state": {"method": "r²SCAN", "program": "dft", "energy_above_hull_meV_per_atom": 0, "magnetic_order": "none"}, "notes_on_the_results": {"notes": ["The free electrons' plasma energy is 3.68 eV (4.8 along a, 3.7 along b and 2.0 along c). The plasmon is given for light polarised along a, where the crystal conducts best. That polarisation's ε₁ first rises through zero at 2.13 eV, but with an ε₂ of 14 that is too damped to count as a plasmon. The lowest zero that is sharp, or has little loss, is the plasmon at 13.76 eV.", "For light polarised along a, the ε₂ of the transitions between bands is already over 1 at 0.3 eV, the lowest energy that is looked at, so no onset is given. A clear window, in which it stays under 1 just above the plasmon, is looked for only where the plasmon lies under 5 eV.", "At 633 nm, by axis, ε is −0.84 + 16i along a, −1.5 + 17i along b and 2.5 + 22i along c. Depending on the polarisation, it reflects 51% along a, 53% along b and 53% along c, a contrast of 2 points.", "The absorption of a small sphere of it in water has no strong, clear peak between 0.5 and 5 eV, but rises to 66 μm² per μm³ by 5 eV. The sphere's plasmon needs ε₁ near −3.5 and a small ε₂.", "From 0.3 eV, the lowest energy that is looked at, to 1.50 eV, ε₁ is negative for one polarisation and positive for another, and that is the widest of several such stretches. But to count as hyperbolic it has to be larger in size than ε₂ in both, and no such range is 0.05 eV wide. Within that stretch it comes nearest at 1.18 eV, where ε is −15 + 41i along a, 4.5 + 31i along b and 13 + 36i along c.", "The remaining notes are on the crystal's structure and ground state.", "The crystal's relaxation moved far from the starting structure.", "The crystal's relaxation began in space group Pmmn with 12 atoms in the primitive cell, and ended within 0.03 Å of the higher symmetry of space group Immm.", "Learned potentials relaxed some other structures of this formula and put them higher, and DFT didn't calculate them, so one may still be lower."]}, "run_times": {"this_property": ["r²SCAN single point with independent-particle optics (6 atoms, 640 k-points, 320-point k-mesh for the optics, 105 bands, k·p interpolation between the k-points): 2.8 min on 4 vCPUs (Intel Xeon)."]}}